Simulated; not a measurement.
{"formula": "C2H7N3O3", "space_group": "Pna2_1", "property": "refractive index and optical absorption", "method": {"name": "r²SCAN+rVV10 by independent particles, moved to HSE06's gap, without excitons, local fields, phonons or spin–orbit coupling", "program": "dft", "known_error": "In our tests on three crystals of molecules or rare-gas atoms the refractive index was 6 to 9% too high, partly because their relaxed cells are denser than the measured ones."}, "notes": ["Local fields, which are strong in a molecule or a molecular ion, would lower the index most along its bonds, and can halve the birefringence, though they hardly changed a carbonate's.", "The onsets rest on HSE06's gap, which is too narrow in such crystals, and leave out excitons, which lower a real edge and so take back much of that error, or reverse it. In our two tests, that gap lay 0.3 and 0.4 eV above the measured edge of absorption.", "The remaining notes are on the crystal's structure and ground state.", "In a crystal of molecules, the gap in r²SCAN+rVV10 was typically 35 to 45% narrower than by G₀W₀ in our tests."], "values": {"refractive_index_at_long_wavelengths": 1.75, "electronic_permittivity": 3.07, "refractive_index_at_589_nm": 1.81, "refractive_index_at_589_nm_by_polarisation": {"along a": 1.79, "along b": 1.54, "along c": 2.06}, "birefringence_at_long_wavelengths": 0.434, "birefringence_at_589_nm": 0.52, "abbe_number": 17, "onset_of_direct_absorption_at_1_per_μm_eV": 4.36, "onset_above_band_gap_eV": 0.41, "onset_of_direct_absorption_at_10_per_μm_eV": 4.37, "direct_absorption_at_589_nm_per_μm": 0, "efficiency_of_an_ideal_solar_cell_0.5_μm_thick_by_direct_absorption_percent": 0.0}, "structure": {"cell": {"a": 17.615, "b": 3.527, "c": 7.687}, "sites": [["C", "4a", 0.1058, 0.0465, 0], ["C", "4a", 0.172, 0.9498, 0.8977], ["H", "4a", 0.0363, 0.6229, 0.6165], ["H", "4a", 0.0511, 0.3027, 0.4539], ["H", "4a", 0.057, 0.1541, 0.9313], ["H", "4a", 0.1104, 0.6569, 0.4782], ["H", "4a", 0.1097, 0.3087, 0.6311], ["H", "4a", 0.236, 0.7273, 0.0969], ["H", "4a", 0.2257, 0.1968, 0.3877], ["O", "4a", 0.032, 0.0797, 0.2408], ["O", "4a", 0.1495, 0.8756, 0.2692], ["O", "4a", 0.1691, 0.0146, 0.7367], ["N", "4a", 0.0764, 0.4727, 0.5467], ["N", "4a", 0.097, -0.0003, 0.17], ["N", "4a", 0.2331, 0.7919, 0.9689]], "relaxed_in": "r²SCAN+rVV10", "starting_structure": "a measured one from the Crystallography Open Database"}, "ground_state": {"method": "r²SCAN+rVV10", "program": "dft", "energy_above_hull_meV_per_atom": 269, "magnetic_order": "none"}, "notes_on_the_results": {"notes": ["Every transition is moved up by 0.91 eV, which makes the least direct gap 4.36 eV, as in HSE06. The band gap in HSE06 is 3.96 eV, and without phonons nothing is absorbed between the two.", "The transition across r²SCAN+rVV10's least direct gap, at Γ, is allowed: its Kane energy 2|p|²/m is 1.30 eV, as a mean over polarisations (0.43 along a, 0.00 along b and 3.5 along c). Several states lie at each end, and the Kane energy is summed over those at one end.", "The polarisations' onsets lie close together: their spread, from where one reaches 1 per μm to where all do, is 0.07 eV.", "Up to 11 eV, the mean ε₂, smoothed by 0.1 eV, has 6 peaks, of which the lowest in energy and the most prominent are 10 at 4.5 eV, 2.0 at 5.4 eV, 2.7 at 6.3 eV and 1.5 at 8.5 eV.", "The remaining notes are on the crystal's structure and ground state.", "Its volume ends 6% smaller than in the measured structure from which it began. The calculation leaves out thermal and zero-point expansion."]}, "run_times": {"this_property": ["HSE06 single point with band energies (60 atoms, 18 k-points, bands at 7 k-points): 36 s on 16 vCPUs (AMD EPYC).", "r²SCAN+rVV10 single point with independent-particle optics (60 atoms, 36 k-points, 18-point k-mesh for the optics, 224 bands, k·p interpolation between the k-points): 47 s on 16 vCPUs (Intel Xeon).", "r²SCAN+rVV10 single point with independent-particle optics (60 atoms, 36 k-points, 1 k-point for the optics, 80 empty bands): 17 s on 16 vCPUs (AMD EPYC).", "Together these used 27 vCPU-minutes."]}}